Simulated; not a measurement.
{"step": "COOH* → CO* + OH*", "face": "RhAl(110)", "about": "Part of a network of reactions for the thermal atomic layer deposition of RhAl on itself. The slab was cut from the crystal at rev-vdW-DF2's lattice (a = 2.990 Å), and is 6.4 Å thick, with its lowest 50% of atoms held and Al and Rh outermost. In rev-vdW-DF2 it had the lowest surface energy of 8 endings of 5 low-index faces that aren't polar, each in its smallest cell, at chemical potentials midway between those of the film's equilibria with its two neighbouring solids. In rev-vdW-DF2's tests of this slab with Cl, CO and an adatom, a finer k-mesh than the energies' moved an energy of adsorption by up to 0.04 eV (2.3%), a wider cell (where the site was the same) by 0.009 eV (0.5%), and more held layers by 0.06 eV (3.7%), where the percentages are of those energies' mean size.", "method": "Plane-wave PAW DFT in our DFT code. rev-vdW-DF2 made the structures and vibrations, from starts that learned potentials proposed, and r²SCAN+rVV10, optB88-vdW and RPBE are single points on those structures. optB88-vdW is close kin to rev-vdW-DF2, so their agreement shows little, and RPBE has no dispersion, so it binds large fragments too weakly. A star marks what is adsorbed. Each fragment is alone in its cell on a clean face, where a film that grows is crowded and rough. Energies are electronic, with no zero-point energy unless they say so. The slab is Al32Rh32, with its lowest 32 atoms held, in a cell of 1.01 nm² by 22.5 Å, with a dipole correction. Its k-mesh is 2×2 shifted for structures and 3×3 for energies, which are extrapolated from a Gaussian smearing of 0.2 eV. Each energy had a search for lower electronic states. rev-vdW-DF2's also tested for a magnet, and the other methods have spin only where it found one. Wavenumbers are with the slab held still, so by the reduced mass the stretch of a bond to one of its atoms is too low, by up to about half where that atom is much the lighter. Reactants and products are each at their lowest found, and apart, from runs that aren't among those timed here. Atoms count as bonded within 1.22 times the sum of their covalent radii plus 0.1 Å, and hollows of different stacking aren't told apart.", "search": "The learned potential PET-MAD began 18 scans and 40 guesses with the bonds half made, and refined the lowest, which it also tried at 24 other places. Another learned potential climbed from 32 copies of the lowest tops. DFT tried 3 of the lowest paths, and a lower one may exist. Moves between sites and conformers are taken to be faster than the step. One calculator jumped between all these structures, which is the likely cause of any warning on its trajectory's energy.", "known_errors": ["Against 15 barriers of small molecules on Ru, Rh, Ir and NiAl, derived from measurements (three are those of functionals that match molecular beams, one of them RPBE), the mean absolute error was 0.41 eV (46% of the mean size) in rev-vdW-DF2, 0.50 (55%) in r²SCAN+rVV10, 0.35 (39%) in optB88-vdW and 0.16 (18%) in RPBE. On average rev-vdW-DF2 put the 7 from the gas 0.56 eV (77%) too low, the 5 splittings on the surface 0.29 eV (31%) too low and the 3 recombinations 0.28 eV (22%) too high. In rev-vdW-DF2, 29 differences between them of over 0.2 eV (0.87 on average) were 58% off, and 86% had the right sign. So rev-vdW-DF2 missed our pass mark (0.2 eV and 25%, with differences under 50% off and 85% right in sign). RPBE met it. Trends between faces are barely tested. No measured case had a halogen, a precursor or a large ligand, or was on Mo or a silicide.", "A random 162 steps were searched again on PET-MAD alone, about three times as hard and from another seed. In rev-vdW-DF2 its top was over 0.1 eV lower (about 14% of a typical barrier) in 24, and that much higher in 11. Only 10 of the lower ones were converged saddles that lead to the products, and those were at most 0.5 eV lower.", "As a test of the program alone, VASP made r²SCAN+rVV10 single points on the same structures for 1099 steps of smaller fragments without spin. Its barriers differed from our DFT code's by a mean 0.004 eV (0.6% of their mean size), and by at most 0.03."], "outcome": "The top is a saddle that was converged on DFT's forces, with a negative curvature along its mode. DFT relaxations from its two sides gave the structures before and after it. Those could stop at 0.05 eV/Å, so either may be a shelf and no true minimum. The saddle's mode hardly changes the reacting C–O distance, so it's mainly another motion, such as a turn, a slide or an approach to the slab.", "top_above_the_reactants_eV": {"rev-vdW-DF2": 0.56, "r²SCAN+rVV10": 0.68, "optB88-vdW": 0.55, "RPBE": 0.45, "range": "0.23 eV, 41% of their mean size (0.13 eV without RPBE)"}, "reaction_energy_eV": {"rev-vdW-DF2": -0.88, "r²SCAN+rVV10": -0.94, "optB88-vdW": -0.93, "RPBE": -0.84, "range": "0.10 eV, 11% of their mean size (0.06 eV without RPBE)", "signs": "agree"}, "rates": {"about": "By transition-state theory, at kT/h over the highest in free energy of the top and the two sides, with no tunnelling, diffusion or count of equivalent paths. Where two fragments meet, a constant is per site, and is to be multiplied by both coverages. The adsorbate's atoms vibrate harmonically on a rigid slab, with imaginary modes and those under 50 cm⁻¹ raised to that, which understates the entropy of what is loosely bound.", "°C": [200, 300, 400], "forward": {"rev-vdW-DF2_zero_point_change_to_the_top_eV": -0.04, "rev-vdW-DF2_prefactor_over_the_top_at_300_°C_per_s": "1.7e+13", "log10_rate_constant_per_s": {"rev-vdW-DF2": [7.7, 8.7, 9.4], "r²SCAN+rVV10": [6.4, 7.6, 8.5], "optB88-vdW": [7.8, 8.8, 9.5], "RPBE": [8.8, 9.6, 10.2], "range": [2.4, 2.0, 1.7], "range_without_RPBE": [1.4, 1.2, 1.0]}}, "backward": {"rev-vdW-DF2_zero_point_change_to_the_top_eV": 0.04, "rev-vdW-DF2_prefactor_over_the_top_at_300_°C_per_s": "2.1e+12", "log10_rate_constant_per_s": {"rev-vdW-DF2": [-3.4, -0.7, 1.2], "r²SCAN+rVV10": [-5.3, -2.3, -0.1], "optB88-vdW": [-3.8, -1.0, 0.9], "RPBE": [-1.9, 0.6, 2.3], "range": [3.4, 2.9, 2.4], "range_without_RPBE": [1.9, 1.6, 1.3]}}}, "in_rev-vdW-DF2": {"apart": {"COOH*": "O to 1 Al; C to 1 Al and 1 Rh", "CO*": "C to 1 Rh", "OH*": "O to 2 Al and 1 Rh"}, "along_the_path": {"before": {"eV_against_the_top_on_the_structures_mesh": -0.55, "parting_C2–O3_Å": 1.33, "bonded": "O to 1 Al; C to 1 Al and 1 Rh"}, "top": {"eV_against_the_top_on_the_structures_mesh": 0.0, "parting_C2–O3_Å": 1.39, "bonded": "C to 1 Rh"}, "after": {"eV_against_the_top_on_the_structures_mesh": -1.31, "parting_C2–O3_Å": 3.1, "bonded": "C to 1 Rh; O to 1 Al and 1 Rh"}}, "at_the_top": {"bonds_to_the_slab_Å": {"C2–Rh(s)": [2.05]}, "own_bonds_Å": {"O1–C2": 1.22, "C2–O3": 1.39, "O3–H4": 0.99}, "bader_charge_e": -0.41, "bader_charges_e": {"O1": -1.16, "C2": 1.29, "O3": -1.09, "H4": 0.55}, "work_function_eV": {"clean": 5.05, "with_it": 5.03}, "d_band_centre_of_the_bonded_atoms_when_clean_eV": -1.61, "largest_move_of_a_slab_atom_Å": 0.1, "wavenumbers_cm-1": "53i 52 55 242 258 428 617 624 940 1213 1632 3468", "structure_Å": "O1 0.00 0.00 2.70; C2 0.32 -0.91 1.96; O3 0.72 -2.12 2.51; H4 0.67 -2.03 3.49; Rh(s) 0.36 -0.89 -0.09"}}, "run_times": ["a search for a fragment's poses with the learned potential PET-MAD (68 atoms): 987 s on 16 vCPUs (Intel Xeon).", "a search for a step's saddles with the learned potential PET-MAD (68 atoms): 666 s on 16 vCPUs (AMD EPYC).", "rev-vdW-DF2 search for a saddle and its ends in our DFT code, with the learned potential PET-MAD choosing the steps, 2 runs (68 atoms): 329 to 5,286 s each on 16 vCPUs (AMD EPYC, Intel Xeon).", "rev-vdW-DF2 relaxation of a slab in our DFT code (64 atoms): 21 s on 16 vCPUs (AMD EPYC).", "rev-vdW-DF2 single point on a slab in our DFT code, with a search for lower electronic states, 3 runs (64 to 68 atoms): 12 to 437 s each on 16 vCPUs (AMD EPYC, Intel Xeon).", "r²SCAN+rVV10 single point on a slab in our DFT code, with a search for lower electronic states, 2 runs (64 to 68 atoms): 55 to 101 s each on 16 vCPUs (AMD EPYC).", "optB88-vdW single point on a slab in our DFT code, with a search for lower electronic states, 2 runs (64 to 68 atoms): 19 to 32 s each on 16 vCPUs (AMD EPYC).", "RPBE single point on a slab in our DFT code, with a search for lower electronic states, 2 runs (64 to 68 atoms): 16 to 22 s each on 16 vCPUs (AMD EPYC).", "searches for saddles and their ends with a learned potential, and not DFT (68 atoms): 32 s on one shared H100.", "rev-vdW-DF2 force constants of an adsorbate by finite differences in our DFT code (68 atoms): 1,206 s on 16 vCPUs (Intel Xeon)."]}